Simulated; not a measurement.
{"formula": "CrN2Se2", "space_group": "C2/m", "property": "a calculation that gave no result", "of": {"calculation": "the phonons' Boltzmann equation", "settings": {"functional": "r2SCAN", "temperature": 300, "grain": 100}}, "method": {"name": "the phonons' Boltzmann equation, for the crystal as relaxed in r²SCAN+rVV10", "program": "dft"}, "notes": ["The remaining notes are on the crystal's structure and ground state.", "r²SCAN+rVV10 can give a metal moments that are too large, or that the real one lacks, and can choose the wrong order."], "caution": "Some of these results are doubtful; see the notes after them.", "structure": {"cell": {"a": 5.862, "b": 3.344, "c": 10.362, "beta": 96.45}, "sites": [["Cr", "2a", 0, 0, 0], ["N", "4i", 0.4489, 0, 0.4525], ["Se", "4i", 0.3011, 0, 0.8496]], "relaxed_in": "r²SCAN+rVV10", "starting_structure": "a calculated one from the Alexandria database"}, "ground_state": {"method": "r²SCAN+rVV10", "program": "dft", "energy_above_hull_meV_per_atom": 59, "magnetic_order": "antiferromagnetic"}, "notes_on_the_results": {"notes": ["The conductivity isn't settled, since the fitted force constants miss the harmonic forces by 25.1%, where the limit is 15%. That is a failure of the fit, which in a magnet or a metal can come of the electrons changing their state as the atoms move.", "The remaining notes are on the crystal's structure and ground state.", "In its magnetic order, a distortion shifts atoms by up to 0.07 Å, which is averaged out in the structure that is given.", "The ground state's bands, in r²SCAN+rVV10, touch or overlap only slightly, and that functional can close a real gap."]}, "run_times": {"this_calculation": ["Drawing of randomly displaced supercells: 1 s on 4 vCPUs (AMD EPYC).", "r²SCAN+rVV10 single point, 68 runs (spin-polarised): from 43 s (60 atoms, 12 k-points) to 4.6 min (100 atoms, 40 k-points) on 16 vCPUs (AMD EPYC), summing to 2.3 h.", "phono3py, harmonic phonons, after a fit of force constants to given forces (5 atoms, 2,926 q-points): 34 s on 16 vCPUs (AMD EPYC).", "Together these used 37 vCPU-hours."]}}